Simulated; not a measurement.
{"step": "CHC* + O* → C2* + OH*", "face": "Mo(110)", "about": "Part of a network of reactions for the thermal atomic layer deposition of Mo on itself. The slab was cut from the crystal at rev-vdW-DF2's lattice (a = 3.149 Å), and is 6.7 Å thick, with its lowest 50% of atoms held. In rev-vdW-DF2's tests of this slab with Cl, CO and an adatom, a finer k-mesh than the energies' moved an energy of adsorption by up to 0.03 eV (1.5%), a wider cell (where the site was the same) by 0.02 eV (0.8%), and more held layers by 0.02 eV (0.9%), where the percentages are of those energies' mean size. ", "method": "Plane-wave PAW DFT in our DFT code. rev-vdW-DF2 made the structures and vibrations, from starts that learned potentials proposed, and r²SCAN+rVV10, optB88-vdW and RPBE are single points on those structures. optB88-vdW is close kin to rev-vdW-DF2, so their agreement shows little, and RPBE has no dispersion, so it binds large fragments too weakly. A star marks what is adsorbed. Each fragment is alone in its cell on a clean face, where a film that grows is crowded and rough. Energies are electronic, with no zero-point energy unless they say so. The slab is Mo64, with its lowest 32 atoms held, in a cell of 1.12 nm² by 22.5 Å, with a dipole correction. Its k-mesh is 2×2 shifted for structures and 3×3 for energies, which are extrapolated from a Gaussian smearing of 0.2 eV. Each energy had a search for lower electronic states. rev-vdW-DF2's also tested for a magnet, and the other methods have spin only where it found one. Wavenumbers are with the slab held still, so by the reduced mass the stretch of a bond to one of its atoms is too low, by up to about half where that atom is much the lighter. Reactants and products are each at their lowest found, and apart, from runs that aren't among those timed here. Atoms count as bonded within 1.22 times the sum of their covalent radii plus 0.1 Å, and hollows of different stacking aren't told apart.", "search": "The learned potential PET-MAD began 18 scans and 40 guesses with the bonds half made, and refined the lowest, which it also tried at 24 other places. Another learned potential climbed from 32 copies of the lowest tops. DFT tried 1 of the lowest paths, and a lower one may exist. Moves between sites and conformers are taken to be faster than the step. One calculator jumped between all these structures, which is the likely cause of any warning on its trajectory's energy.", "known_errors": ["Against 15 barriers of small molecules on Ru, Rh, Ir and NiAl, derived from measurements (three are those of functionals that match molecular beams, one of them RPBE), the mean absolute error was 0.41 eV (46% of the mean size) in rev-vdW-DF2, 0.50 (55%) in r²SCAN+rVV10, 0.35 (39%) in optB88-vdW and 0.16 (18%) in RPBE. On average rev-vdW-DF2 put the 7 from the gas 0.56 eV (77%) too low, the 5 splittings on the surface 0.29 eV (31%) too low and the 3 recombinations 0.28 eV (22%) too high. In rev-vdW-DF2, 29 differences between them of over 0.2 eV (0.87 on average) were 58% off, and 86% had the right sign. So rev-vdW-DF2 missed our pass mark (0.2 eV and 25%, with differences under 50% off and 85% right in sign). RPBE met it. Trends between faces are barely tested. No measured case had a halogen, a precursor or a large ligand, or was on Mo or a silicide.", "A random 162 steps were searched again on PET-MAD alone, about three times as hard and from another seed. In rev-vdW-DF2 its top was over 0.1 eV lower (about 14% of a typical barrier) in 24, and that much higher in 11. Only 10 of the lower ones were converged saddles that lead to the products, and those were at most 0.5 eV lower.", "As a test of the program alone, VASP made r²SCAN+rVV10 single points on the same structures for 1099 steps of smaller fragments without spin. Its barriers differed from our DFT code's by a mean 0.004 eV (0.6% of their mean size), and by at most 0.03."], "outcome": "The top is a saddle that was converged on DFT's forces, with a negative curvature along its mode. DFT relaxations from its two sides gave the structures before and after it. Those could stop at 0.05 eV/Å, so either may be a shelf and no true minimum.", "top_above_the_reactants_eV": {"rev-vdW-DF2": 1.7, "r²SCAN+rVV10": 1.76, "optB88-vdW": 1.77, "RPBE": 1.77, "range": "0.07 eV, 4% of their mean size (0.07 eV without RPBE)"}, "reaction_energy_eV": {"rev-vdW-DF2": 0.97, "r²SCAN+rVV10": 0.95, "optB88-vdW": 0.97, "RPBE": 1.01, "range": "0.06 eV, 6% of their mean size (0.02 eV without RPBE)", "signs": "agree"}, "rates": {"about": "By transition-state theory, at kT/h over the highest in free energy of the top and the two sides, with no tunnelling, diffusion or count of equivalent paths. Where two fragments meet, a constant is per site, and is to be multiplied by both coverages. The adsorbate's atoms vibrate harmonically on a rigid slab, with imaginary modes and those under 50 cm⁻¹ raised to that, which understates the entropy of what is loosely bound.", "°C": [200, 300, 400], "forward": {"rev-vdW-DF2_zero_point_change_to_the_top_eV": -0.14, "rev-vdW-DF2_prefactor_over_the_top_at_300_°C_per_s": "9.4e+12", "log10_rate_constant_per_s": {"rev-vdW-DF2": [-3.7, -0.8, 1.3], "r²SCAN+rVV10": [-4.4, -1.3, 0.8], "optB88-vdW": [-4.5, -1.4, 0.8], "RPBE": [-4.5, -1.4, 0.8], "range": [0.8, 0.6, 0.5], "range_without_RPBE": [0.8, 0.6, 0.5]}}, "backward": {"rev-vdW-DF2_zero_point_change_to_the_top_eV": -0.15, "rev-vdW-DF2_prefactor_over_the_top_at_300_°C_per_s": "6.2e+12", "log10_rate_constant_per_s": {"rev-vdW-DF2": [6.6, 7.7, 8.5], "r²SCAN+rVV10": [5.8, 7.0, 7.9], "optB88-vdW": [5.9, 7.1, 8.0], "RPBE": [6.2, 7.4, 8.2], "range": [0.8, 0.7, 0.6], "range_without_RPBE": [0.8, 0.7, 0.6]}}}, "in_rev-vdW-DF2": {"apart": {"CHC*": "C to 3 Mo (×2)", "O*": "O to 3 Mo", "C2*": "C to 3 Mo (×2)", "OH*": "O to 3 Mo"}, "along_the_path": {"before": {"eV_against_the_top_on_the_structures_mesh": -1.66, "parting_C2–H3_Å": 1.1, "forming_H3–O4_Å": 2.87, "bonded": "C to 3 Mo (×2); O to 3 Mo"}, "top": {"eV_against_the_top_on_the_structures_mesh": 0.0, "parting_C2–H3_Å": 1.49, "forming_H3–O4_Å": 1.27, "bonded": "C to 3 Mo (×2); H to 1 Mo; O to 3 Mo"}, "after": {"eV_against_the_top_on_the_structures_mesh": -0.7, "parting_C2–H3_Å": 3.14, "forming_H3–O4_Å": 0.97, "bonded": "C to 3 Mo (×2); O to 3 Mo"}}, "at_the_top": {"bonds_to_the_slab_Å": {"C1–Mo(s)": [2.06, 2.19, 2.21], "C2–Mo(s)": [2.11, 2.26, 2.27], "H3–Mo(s)": [2.04], "O4–Mo(s)": [2.09, 2.13, 2.23]}, "own_bonds_Å": {"C1–C2": 1.36}, "bader_charge_e": -2.17, "bader_charges_e": {"C1": -0.71, "C2": -0.78, "H3": 0.44, "O4": -1.12}, "work_function_eV": {"clean": 4.84, "with_it": 4.92}, "d_band_centre_of_the_bonded_atoms_when_clean_eV": -0.21, "largest_move_of_a_slab_atom_Å": 0.17, "wavenumbers_cm-1": "1612i 311 328 359 408 433 449 471 549 888 1269 1402", "structure_Å": "C1 0.00 0.00 1.38; C2 1.08 -0.83 1.43; H3 1.56 -2.20 1.79; O4 1.96 -3.34 1.40; Mo(s) -0.47 -1.63 -0.01; Mo(s) -1.31 1.00 0.14; Mo(s) 1.51 0.91 0.05; Mo(s) 2.48 -1.63 0.07; Mo(s) 0.56 -4.18 0.09; Mo(s) 3.36 -4.24 0.07"}}, "run_times": ["a search for a fragment's poses with the learned potential PET-MAD (67 atoms): 67 s on 16 vCPUs (AMD EPYC).", "a search for a step's saddles with the learned potential PET-MAD (68 atoms): 515 s on 16 vCPUs (AMD EPYC).", "rev-vdW-DF2 search for a saddle and its ends in our DFT code, with the learned potential PET-MAD choosing the steps (68 atoms): 323 s on 16 vCPUs (AMD EPYC).", "rev-vdW-DF2 relaxation of a slab in our DFT code (64 atoms): 29 s on 16 vCPUs (AMD EPYC).", "rev-vdW-DF2 single point on a slab in our DFT code, with a search for lower electronic states, 3 runs (64 to 68 atoms): 19 to 243 s each on 16 vCPUs (AMD EPYC).", "r²SCAN+rVV10 single point on a slab in our DFT code, with a search for lower electronic states, 2 runs (64 to 68 atoms): 123 to 145 s each on 16 vCPUs (AMD EPYC).", "optB88-vdW single point on a slab in our DFT code, with a search for lower electronic states, 2 runs (64 to 68 atoms): 37 to 58 s each on 16 vCPUs (AMD EPYC).", "RPBE single point on a slab in our DFT code, with a search for lower electronic states, 2 runs (64 to 68 atoms): 32 to 35 s each on 16 vCPUs (AMD EPYC).", "searches for saddles and their ends with a learned potential, and not DFT (68 atoms): 10 s on one shared H100.", "rev-vdW-DF2 force constants of an adsorbate by finite differences in our DFT code (68 atoms): 235 s on 16 vCPUs (AMD EPYC)."]}